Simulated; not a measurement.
{"formula": "FrLiCdO2", "space_group": "C2/m", "property": "refractive index and optical absorption", "method": {"name": "r²SCAN by independent particles, moved to HSE06's gap, without excitons, local fields, phonons or spin–orbit coupling", "program": "dft", "known_error": "In our tests on 54 crystals with direct gaps over 1.2 eV, it missed the refractive index measured below the gap by 3% on average, while Abbe numbers were about a quarter too high, and absorption near the edge was often only half the measured."}, "notes": ["The onsets share the error of HSE06's gap. In our tests on 31 oxides and halides of Zn, Cd, Ga, In, Ge, Sn or Sb, HSE06's gap was nearly always narrower than the measured one, by 0.55 eV on average.", "The remaining notes are on the crystal's structure and ground state.", "Nearly all the compounds of Fr from which the hull is built are copies of like elements' compounds, so a missing competing phase is likelier than usual.", "The gap of an oxide of Zn, Cd, In or tetravalent Sn in r²SCAN is often half the real one."], "values": {"refractive_index_at_long_wavelengths": 1.97, "electronic_permittivity": 3.87, "refractive_index_at_589_nm": 2.06, "refractive_index_at_589_nm_by_polarisation": {"at 18° from c": 1.98, "at 29° from a": 2.1, "along b": 2.1}, "birefringence_at_long_wavelengths": 0.082, "birefringence_at_589_nm": 0.118, "abbe_number": null, "onset_of_direct_absorption_at_1_per_μm_eV": 2.61, "onset_above_band_gap_eV": 0.12, "onset_of_direct_absorption_at_10_per_μm_eV": 3.81, "direct_absorption_at_589_nm_per_μm": 0, "efficiency_of_an_ideal_solar_cell_0.5_μm_thick_by_direct_absorption_percent": 9.6}, "structure": {"cell": {"a": 11.558, "b": 3.726, "c": 8.587, "beta": 101.35}, "sites": [["Fr", "4i", 0.1581, 0, 0.1476], ["Li", "4i", 0.1886, 0, 0.5432], ["Cd", "4i", 0.4524, 0, 0.3307], ["O", "4i", 0.1308, 0, 0.7653], ["O", "4i", 0.3605, 0, 0.5503]], "relaxed_in": "r²SCAN", "starting_structure": "a guess, made by putting other elements into another crystal's structure, with its cell estimated from like compounds, by learned potentials and a fit to DFT's volumes"}, "ground_state": {"method": "r²SCAN", "program": "dft", "energy_above_hull_meV_per_atom": 0, "magnetic_order": "none"}, "notes_on_the_results": {"notes": ["Every transition is moved up by 0.80 eV, which makes the least direct gap 2.60 eV, as in HSE06. The band gap in HSE06 is 2.49 eV, and without phonons nothing is absorbed between the two.", "The transition across r²SCAN's least direct gap, at Γ, is allowed: its Kane energy 2|p|²/m is 2.61 eV, as a mean over polarisations. That is summed over the 3 transitions within about 0.03 eV of the lowest.", "Some polarisation reaches 1 per μm at 2.60 eV, and at 2.70 eV all of them do, a spread of 0.10 eV. The first polarisation lies along b and the last at 31° from c, 90° apart.", "Up to 10 eV, the mean ε₂, smoothed by 0.1 eV, has peaks of 2.9 at 5.8 eV and 2.8 at 8.7 eV.", "The mean index rises by 0.1357 from 656 to 486 nm, for an Abbe number of 7.8, which doesn't count, since the crystal absorbs at or near those wavelengths.", "Sunlight (AM1.5G) offers 6.3 mA/cm² above the band gap of 2.49 eV, of which a film 500 nm thick on a mirror, with no reflection at its front, absorbs 4.8 by direct transitions. With only the radiative loss of a perfect absorber with that gap, a film's efficiency would be 9.6%."]}, "run_times": {"this_property": ["HSE06 single point with band energies (10 atoms, 60 k-points, bands at 4 k-points): 20 s on 16 vCPUs (Intel Xeon).", "r²SCAN single point with independent-particle optics, 2 runs (10 atoms, 108 k-points): 26 s (1 k-point for the optics, 16 empty bands) and 8.2 min (37 empty bands, k·p interpolation between the k-points) on 4 vCPUs (Intel Xeon).", "Together these used 40 vCPU-minutes."]}}